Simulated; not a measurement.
{"formula": "Na4P4O12·4H2O", "space_group": "P2_1/c", "property": "orbital make-up of the electronic states", "method": {"name": "r²SCAN, with Löwdin's projections of the states", "program": "our DFT code", "known_error": "In our tests on 61 crystals, our DFT code and VASP agreed within 0.05 eV on a centre and 1 point on a share nine times in ten, but another choice of orbitals often changes a share by 10 to 60% of itself, and typically moves a centre by 0.1 eV, or by 0.3 for an early metal's d and 0.7 for a metal's p."}, "notes": ["Our DFT code projects the states on free atoms' orbitals, made orthogonal by Löwdin's method, and our own script averages over energy, so counts and shares are approximate.", "A shell's centre is the mean energy of the middle 80% of its filled states, over all its element's atoms, and its marks are the means around their 10% and 90% points. Its count includes its share of the bonds, so a formally empty shell has one too.", "What a shell has below the lowest energy that is counted, as in the 2s bands of N, O and F, is left out, so its count can be short.", "Energies are from the valence-band top, and states are counted down to −12 eV. A shell may have gaps between its marks, so its centre is a mean and needn't be a level. Weight in a distant band can pull a mark far out, and the centre too.", "The shares of the highest filled and the lowest empty state are means over any states that are degenerate with them. Those within 0.3 eV can differ, since a flatter band nearby can outweigh that state.", "The remaining notes are on the crystal's structure and ground state.", "A real form can lie above another if it is made at high pressure or temperature. DFT can also misrank two forms, as r²SCAN puts rutile above anatase, and hcp Co above bcc.", "The gap in r²SCAN is typically 20 to 30% too narrow, by our tests."], "caution": "Some of these results are doubtful; see the notes after them.", "structure": {"cell": {"a": 6.13, "b": 12.277, "c": 9.655, "beta": 92.01}, "sites": [["Na", "4e", 0.0644, 0.1254, 0.4257], ["Na", "4e", 0.2582, 0.0614, 0.029], ["H", "4e", 0.0091, 0.5798, 0.716], ["H", "4e", 0.0777, 0.703, 0.3581], ["H", "4e", 0.1332, 0.6524, 0.6118], ["H", "4e", 0.1665, 0.2246, 0.1602], ["P", "4e", 0.401, 0.0043, 0.6889], ["P", "4e", 0.4559, 0.6796, 0.9907], ["O", "4e", 0.0485, 0.1835, 0.2006], ["O", "4e", 0.0545, 0.5843, 0.6212], ["O", "4e", 0.1793, 0.0213, 0.6229], ["O", "4e", 0.2351, 0.7272, 0.0072], ["O", "4e", 0.3487, 0.2504, 0.5201], ["O", "4e", 0.4308, 0.5087, 0.3403], ["O", "4e", 0.4355, 0.5996, 0.8587], ["O", "4e", 0.4809, 0.0988, 0.3822]], "relaxed_in": "r²SCAN", "starting_structure": "a measured one from the Crystallography Open Database"}, "values": {"filled_shells": {"H 1s": {"electrons_per_atom": 0.4, "centre_eV": -5.95, "lower_mark_eV": -6.5, "upper_mark_eV": -3.1}, "P 3p": {"electrons_per_atom": 1.2, "centre_eV": -5.11, "lower_mark_eV": -9.5, "upper_mark_eV": -1.5}, "O 2p": {"electrons_per_atom": 5.0, "centre_eV": -2.43, "lower_mark_eV": -6.5, "upper_mark_eV": -0.3}}, "shares_within_0.3_eV_of_the_valence_band_top_percent": {"O 2p": 97, "P 3p": 1, "the rest": 2}, "shares_within_0.3_eV_of_the_conduction_band_bottom_percent": {"H 1s": 10, "O 2p": 3, "P 3p": 1, "the rest": 86}, "shares_of_the_highest_filled_state_percent": {"O 2p": 98, "the rest": 1}, "shares_of_the_lowest_empty_state_percent": {"H 1s": 10, "O 2p": 2, "the rest": 88}}, "ground_state": {"method": "r²SCAN", "program": "our DFT code", "energy_above_hull_meV_per_atom": 32, "magnetic_order": "none"}, "notes_on_the_results": {"notes": ["The rest of the states lies in shells that aren't named, such as most elements' outer s, or in no orbital, as between the atoms. At the conduction-band bottom it is so large that the named shells are a poor description. Most metals' empty p shells aren't projected on, so their neighbours' counts and shares take in part of that weight.", "The remaining notes are on the crystal's structure and ground state.", "The crystal lies 32 meV per atom above another structure of this formula, a measured one (COD 8000213) in space group P2_1/c too but with its atoms arranged differently."]}, "run_times": {"this_property": ["Our DFT code, r²SCAN single point with density of states (64 atoms, 36 k-points, 270-point k-mesh for the density of states): 3.3 min on 16 vCPUs (Intel Xeon)."]}}